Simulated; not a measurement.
{"formula": "Cu2HgSnTe2Se2", "space_group": "C2", "property": "surface energy and work function", "of": {"face": "(1 1 0)", "terminations": ["half a plane of Se, with Hg at 0.57 Å beneath it as cut", "half a plane of Se, with Cu at 0.76 Å, Se at 1.50 Å and Sn at 1.95 Å beneath it as cut"]}, "method": {"name": "r²SCAN+rVV10 on a slab", "program": "dft", "known_error": "In our r²SCAN tests, work functions were 0.2 eV too low on average and up to 0.7 (37 faces of 16 crystals), and five elements' mean surface energies within 21% of measurement; compounds' are untested."}, "notes": ["The surface stress is rough: in our test on one face of a metal, it went from 0.8 to 1.9 N/m with the mesh and the thickness.", "The cut leaves half of one plane on each side, and a face that ends in a whole plane can have very different values.", "The slab's two sides differ, so its energy and stress are their means, and any pair of numbers is in the order of the terminations.", "The slab is bare and stoichiometric. A learned potential (PET-OMat) chose its cut and starting positions, from which r²SCAN+rVV10 relaxed it, with its middle held. A reconstruction may have been missed, and no other thickness was tried.", "The values leave out spin–orbit coupling.", "The remaining notes are on the crystal's structure and ground state.", "r²SCAN+rVV10 puts Cu's and Ag's filled d levels too high, so such a compound's gap is typically 0.6 to 1.1 eV too narrow, and can close."], "caution": "Some of these results are doubtful; see the notes after them.", "structure": {"cell": {"a": 13.254, "b": 6.028, "c": 6.018, "beta": 116.4}, "sites": [["Cu", "4c", 0.2499, 0, 0.2766], ["Hg", "2a", 0, 0.4976, 0], ["Sn", "2b", 0, 0.0284, 0.5], ["Te", "4c", 0.1451, 0.7609, 0.8873], ["Se", "4c", 0.14, 0.2514, 0.3918]], "relaxed_in": "r²SCAN+rVV10", "starting_structure": "a calculated one from the Open Quantum Materials Database", "slab": {"atoms": 48, "thickness_A": 16.1, "surface_cell": {"a": 6.02, "b": 13.32, "gamma": 89.5}}}, "values": {"mean_surface_energy_J_per_m2": 0.57, "work_function_eV": [4.8, 5.44], "mean_tensile_surface_stress_averaged_over_directions_N_per_m": 0.2, "outer_atoms_move_out_from_slab_middle_A": [{"Se": 0.03}, {"Se": -0.18}]}, "ground_state": {"method": "r²SCAN+rVV10", "program": "dft", "energy_above_hull_meV_per_atom": 23, "magnetic_order": "none"}, "notes_on_the_results": {"notes": ["Relaxing moves Cu atoms by up to 1.3 Å, so the values are of a face that has rearranged, and may no longer end as it was cut.", "The cut breaks 3.7 Hg–Se (2.70 Å), 2.5 Cu–Se (2.40 to 2.41 Å), 2.5 Cu–Te (2.57 Å) and 1.2 Sn–Se (2.60 Å) bonds per nm², for the two new faces together.", "Another cut of this face gives 0.49 J/m², as the mean of its two sides.", "Another cut of this face gives 0.57 J/m², as the mean of its two sides."]}, "run_times": {"this_property": ["The learned potential PET-OMat, first guess at the structure, which DFT may not use (8 atoms): 9 s on 4 vCPUs (Intel Xeon).", "The learned potential PET-OMat, screening and relaxations of candidate slabs, 3 runs (at most 112 atoms): from 40 s (1 face) to 3.1 min (15 faces) on 16 vCPUs, summing to 5.2 min.", "r²SCAN+rVV10 relaxation in a fixed cell, 5 runs (cell with vacuum): from 1.9 min (24 atoms, 36 k-points, 7 steps) to 4.4 min (48 atoms, 18 k-points, 7 steps) on 16 vCPUs (AMD EPYC), summing to 15 min.", "r²SCAN+rVV10 single point, 10 runs: from 51 s (8 atoms, 891 k-points) to 3.7 min (48 atoms, 45 k-points, cell with vacuum) on 16 vCPUs (AMD EPYC), summing to 22 min.", "r²SCAN+rVV10 single point with band energies, 3 runs (cell with vacuum): from 96 s (24 atoms, 81 k-points, bands at 16 k-points) to 4.2 min (48 atoms, 40 k-points, bands at 17 k-points) on 16 vCPUs (AMD EPYC), summing to 9.7 min.", "Together these used 14 vCPU-hours.", "These runs were for 5 cuts of its faces together."]}}